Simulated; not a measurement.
{"formula": "Na4InNp3N8", "space_group": "C2/m", "property": "relaxed structure and formation energy", "method": {"name": "r²SCAN", "program": "dft", "known_error": "On compounds of Pa to Cm in our tests, with or without rVV10, it missed over 50 measured formation enthalpies by 0.07 to 0.08 eV per atom and 147 volumes by 2.2% on average. Its competing phases and elements may have used any of our builds."}, "notes": ["A learned potential took the relaxation's first steps, and DFT finished it. No distortion of lower symmetry was looked for, except any that an order of spins or orbitals brings, so the crystal may be unstable against one.", "In our tests the cohesive energies of Th to Cm missed by up to 1 eV per atom.", "A label such as Na1 counts that element's sites, in the structure's order.", "The formation energy is relative to bcc Na, tetragonal In, α-Np and N₂ molecules.", "Our list of phases has no other structure of this formula, so none was compared.", "One of its competing phases is an azide, and r²SCAN makes azides too stable beside N₂. In our tests without dispersion, 11 metal azides all came out below their measured formation enthalpies (Gray and Waddington, 1956, Proc. R. Soc. Lond. A 235, 106), by 0.5 to 1.1 eV for each N₃ group. So an azide can seem stable though the real one would release energy by giving off N₂.", "A partly filled 5f shell has several states in r²SCAN, and a calculation can end in one that is up to 0.1 eV per atom above the lowest, with another gap and another ranking of the magnetic orders. In our tests, r²SCAN's volumes for metals with moments on uranium, plutonium or americium ran from 6% too small to 15% too large. An order of the 5f electrons can distort a crystal far more here than it really does: in our tests it strained a cubic one by 3.5%.", "The moments on neptunium are the spins alone, without the orbital moment, which opposes the spin and is usually as large or larger. The real moments on neptunium, and their order, may be quite different, and in many such metals they vanish.", "Neptunium has no stable isotope, so this crystal is radioactive.", "r²SCAN can give a metal moments that are too large, or that the real one lacks, and can choose the wrong order."], "caution": "Some of these results are doubtful; see the notes after them.", "structure": {"cell": {"a": 11.48, "b": 7.048, "c": 6.982, "beta": 126.15}, "sites": [["Na", "2a", 0, 0, 0], ["Na", "2b", 0, 0.5, 0], ["Na", "4e", 0.25, 0.25, 0], ["In", "2c", 0, 0, 0.5], ["Np", "2d", 0, 0.5, 0.5], ["Np", "4f", 0.25, 0.25, 0.5], ["N", "4i", 0.2357, 0, 0.6905], ["N", "4i", 0.2844, 0, 0.309], ["N", "8j", 0.0294, 0.2681, 0.3054]], "relaxed_in": "r²SCAN", "before_relaxation": {"source": "a calculated one from the Alexandria database", "space_group": "R-3m", "cell": {"a": 6.839, "c": 17.095}, "sites": [["Na", "3a", 0, 0, 0], ["Na", "9e", 0.5, 0, 0], ["In", "3b", 0, 0, 0.5], ["Np", "9d", 0.5, 0, 0.5], ["N", "6c", 0, 0, 0.2272], ["N", "18h", 0.1543, 0.8457, 0.1028]]}}, "values": {"formation_energy_eV_per_atom": -0.857, "energy_above_hull_meV_per_atom": 50, "cohesive_energy_eV_per_atom": 4.49, "band_gap_eV": 0.0, "states_at_fermi_level_per_eV_per_atom": 0.06, "unenhanced_sommerfeld_coefficient_mJ_per_K2_per_mol_of_atoms": 0.13, "density_g_per_cm3": 7.5, "volume_Å3_per_atom": 14.26, "magnetic_order": "ferrimagnetic", "kind_of_order_is_decided_in_this_method": null, "net_moment_μB_per_formula_unit": 2.0, "formation_energy_with_spin_orbit_eV_per_atom": -0.894, "band_gap_with_spin_orbit_eV": 0.0, "states_at_fermi_level_with_spin_orbit_per_eV_per_atom": 0.06, "dimensions_of_bonding": 3, "is_polar": false, "nearest_neighbours_Å": {"Np–N": 2.0, "In–N": 2.2, "Na–N": 2.48}, "neighbours": {"Na1": "6 N (2 at 2.65 and 4 at 2.72 Å) [NaN₆ octahedron, angles 81 to 99°]", "Na2": "6 N (2 at 2.48 and 4 at 2.55 Å) [NaN₆ octahedron, angles 77 to 103°]", "Na3": "6 N (2 at 2.60, 2 at 2.63 and 2 at 2.72 Å) [NaN₆ octahedron, angles 77 to 103°]", "In": "6 N (2 at 2.20 and 4 at 2.46 Å) and 4 Np at 3.37 Å", "Np1": "6 N (2 at 2.00 and 4 at 2.27 Å, the nearest two 180° apart) and 4 Np at 3.37 Å [NpN₆ octahedron, uneven bonds, angles 81 to 99°]", "Np2": "6 N (2 at 2.05, 2 at 2.27 and 2 at 2.38 Å), 2 In at 3.37 Å, 4 Np (2 at 3.37 and 2 at 3.52 Å) and 6 Na (4 at 3.42 and 2 at 3.49 Å) [NpN₆ octahedron, uneven bonds, angles 77 to 103°]", "N1 and N3": "1 In at 2.20 to 2.46 Å, 2 Np at 2.05 to 2.27 Å and 3 Na at 2.48 to 2.72 Å", "N2": "3 Np (1 at 2.00 and 2 at 2.38 Å) and 3 Na (2 at 2.63 and 1 at 2.65 Å)"}, "shortest_distances_of_other_pairs_Å": {"Na–Na": 3.37, "Na–In": 3.42}, "lowest_mixture_of_other_formulas": [{"formula": "NaNpN2", "space_group": "C2/m", "share_of_atoms": 0.75, "formation_energy_eV_per_atom": -1.157, "structure_is_from": "OQMD"}, {"formula": "NaN3", "space_group": "C2/m", "share_of_atoms": 0.15, "formation_energy_eV_per_atom": -0.13, "structure_is_from": "the Materials Project"}, {"formula": "NaIn2", "space_group": "Imma", "share_of_atoms": 0.075, "formation_energy_eV_per_atom": -0.238, "structure_is_from": "Alexandria"}, {"formula": "InN", "space_group": "P6_3mc", "share_of_atoms": 0.025, "formation_energy_eV_per_atom": -0.1, "structure_is_from": "the Materials Project"}], "energy_above_that_mixture_meV_per_atom": 50}, "notes_on_the_results": {"notes": ["The values with spin–orbit coupling rest on a further run, with no atom moved and the spins started along c. All the others leave it out. With Pa to Cm we haven't tested the coupling's effect on the formation energy against measurement, and it can differ much between functionals and between programs. The coupling's change in the states at the Fermi level is only rough, above all near a band's edge, since its tetrahedra aren't corrected for the bands' curvature.", "The hull is built from a list of measured and predicted phases of these elements, in the same method. Most of those were relaxed by a learned potential and then loosely by DFT, which in a few left the potential's cell as it was. Where a further search of such a phase's structure and magnetic order ended lower and lowers the hull, that result counts.", "The states at the Fermi level are averaged over about 0.1 eV. Its bands overlap so little that this average may be what gives it most of them, so they and the Sommerfeld coefficient are only rough.", "The crystal's relaxation began in space group R-3m with 16 atoms in the primitive cell, and didn't keep that symmetry.", "Through their 6 N, Na1 and Na3 each share edges with 6 Na, 2 In and 4 Np, and corners with 6 Np. Through its 6 N, Na2 shares edges with 6 Na and 6 Np, and corners with 6 In. Through its 6 N, In shares edges with 6 Na and 6 Np, and corners with 6 Na. Through its 6 N, each Np shares edges with 6 Na, 2 In and 4 Np, and corners with 6 Na.", "Any gap is under 0.05 eV, as the valence and conduction bands touch or nearly do. DFT can miss strong correlation in the 5f bands of neptunium, so the real states at the Fermi level may be quite different.", "With spin–orbit coupling any gap is at most 0.05 eV.", "Its bands, in r²SCAN, touch or overlap only slightly, and that functional can close a real gap."]}, "run_times": {"relaxation_and_ground_state": ["The learned potential PET-OMat, first guess at the structure, which DFT may not use (16 atoms): 15 s on 4 vCPUs (AMD EPYC).", "r²SCAN single point, 2 runs (16 atoms): 36 s (50 k-points, spin-polarised) and 48 s (6×6×6 k-mesh, light settings) on 4 vCPUs (Intel Xeon).", "r²SCAN single point, 19 runs (spin-polarised): from 24 s (16 atoms, 6×6×6 k-mesh, light settings) to 17 min (32 atoms, 512 k-points) on 16 vCPUs (Intel Xeon), summing to 61 min.", "r²SCAN relaxation, 3 runs (spin-polarised): from 2.0 min (16 atoms, 6×6×6 k-mesh, 7 steps) to 15 min (32 atoms, 36 k-points, 10 steps) on 16 vCPUs (Intel Xeon), summing to 26 min.", "r²SCAN single point with band energies, 5 runs (16 atoms, 1,024 k-points, spin-polarised): from 4.7 min (bands at 30 k-points) to 5.4 min (bands at 24 k-points) on 16 vCPUs (Intel Xeon), summing to 25 min.", "r²SCAN single point with density of states (16 atoms, 100 k-points, 800-point k-mesh for the density of states, spin-polarised): 47 s on 16 vCPUs (Intel Xeon).", "r²SCAN+SOC single point with density of states (16 atoms, 100 k-points, 800-point k-mesh for the density of states): 13 min on 16 vCPUs (Intel Xeon).", "r²SCAN+SOC single point with band energies (16 atoms, 100 k-points, bands at 17 k-points): 6.5 min on 16 vCPUs (Intel Xeon).", "Together these used 36 vCPU-hours."]}}